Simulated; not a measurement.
{"formula": "TiPdZn", "space_group": "P-62m", "property": "magnetic ordering temperature, exchange couplings and magnons", "method": {"name": "r²SCAN linear response, with a classical Monte Carlo", "program": "The DFT code and UppASD 6.0.2"}, "notes": ["The spins are turned slightly, with all the electrons free to relax, and the energy is mapped on E = −Σ J e·e over pairs of unit vectors, so a positive J favours parallel spins.", "The model leaves out anisotropy, which can hold a collinear order against a small gain.", "The Curie–Weiss temperature is much rougher than an ordering temperature, and can have the wrong sign where couplings compete.", "A coupling's neighbours are the number of such pairs that an atom of its first site has, on average.", "The remaining notes are on the crystal's structure and ground state.", "r²SCAN can give a metal moments that are too large, or that the real one lacks, and can choose the wrong order."], "caution": "Some of these results are doubtful; see the notes after them.", "structure": {"cell": {"a": 7.442, "c": 2.8}, "sites": [["Ti", "3f", 0.3672, 0, 0], ["Pd", "1a", 0, 0, 0], ["Pd", "2d", "1/3", "2/3", 0.5], ["Zn", "3g", 0.7006, 0, 0.5]], "relaxed_in": "r²SCAN", "starting_structure": "a calculated one from the Open Quantum Materials Database"}, "values": {"curie_temperature_K": null, "mean_field_temperature_K": null, "curie_weiss_temperature_K": 154, "model_keeps_the_order": false, "magnon_bandwidth_meV": null, "mean_spins_with_what_they_induce_μB": {"Ti": 0.67}, "chief_couplings": [{"pair": "Ti–Ti", "distance_Å": 2.8, "neighbours": 2, "J_meV": 22.7}, {"pair": "Ti–Ti", "distance_Å": 4.1, "neighbours": 4, "J_meV": -1.7}, {"pair": "Ti–Ti", "distance_Å": 4.96, "neighbours": 8, "J_meV": 0.5}, {"pair": "Ti–Ti", "distance_Å": 5.6, "neighbours": 2, "J_meV": -1.1}, {"pair": "Ti–Ti", "distance_Å": 7.95, "neighbours": 4, "J_meV": 0.9}, {"pair": "Ti–Ti", "distance_Å": 7.95, "neighbours": 8, "J_meV": 0.2}, {"pair": "Ti–Ti", "distance_Å": 8.4, "neighbours": 2, "J_meV": -2.6}]}, "ground_state": {"method": "r²SCAN", "program": "dft", "energy_above_hull_meV_per_atom": 36, "magnetic_order": "ferromagnetic", "kind_of_order_is_decided_in_this_method": false}, "notes_on_the_results": {"notes": ["In this calculation it is a metal.", "All of one atom's couplings add up to: Ti +39.9 meV. The model fades them out between 12 and 24 Å, and each sum is of the faded ones, though the chief couplings are given whole.", "Cooled in UppASD, the model ends in a spiral or canted state, 0.36 meV per spin below this order. That gain is 1.8% of the cooled state's energy. In that state the Ti–Ti pairs at 4.10 Å that are parallel in this order have a mean cosine of −0.04, and the Ti–Ti pairs at 7.95 Å that are parallel in this order have a mean cosine of −0.12.", "In a classical Monte Carlo (UppASD) the cooled state orders at 16 K, against 157 K in mean field. Since that state isn't the collinear order that was calculated, neither of its temperatures is given as a value. Couplings from small turns may not hold so far from the calculated order, so they suggest only that turning some spins would lower it. Many other orders have almost the same energy, and the order in which the simulated sample began may only be frozen in, so the Monte Carlo's figure is an upper bound.", "The response is on a k-mesh of 882 points, with a smearing of 0.1 eV.", "A metal's distant couplings converge slowly. In our test on 142 metals of up to 16 atoms, by the force theorem, a k-mesh 1.5 times as fine, with the couplings faded out by 36 Å, changed the mean-field temperature by a median 1%. It changed those stiffnesses and magnon speeds that we would give as values by a median 3%, and one in ten by over 14%, and it reversed the order's stability against small turns in 9 of the metals.", "The remaining notes are on the crystal's structure and ground state.", "The crystal lies 36 meV per atom above another structure of this formula, one built by analogy with a form of TiPtAl, in space group P6_3/mmc.", "The magnetic order is undecided, since the lowest states are too close to rank with confidence."]}, "run_times": {"this_property": ["r²SCAN single point (9 atoms, 160 k-points, spin-polarised, light settings): 10 s on 4 vCPUs (Intel Xeon).", "r²SCAN single point with exchange couplings (9 atoms, 882 k-points, spin-polarised): 27 min on 16 vCPUs (Intel Xeon).", "UppASD, classical Heisenberg Monte Carlo temperature scan with the model's ground state (3 spins and 1,968 couplings per cell, supercells of some thousands of spins): 11 min on 4 vCPUs (Intel Xeon).", "Together these used 7.9 vCPU-hours."]}}